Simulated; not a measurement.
{"material": "amorphous SiO₂/largely crystalline HfO₂ with an oxide layer of 50% Gd and 50% Nb", "family": "dipole layers between amorphous silica and largely crystalline hafnia", "design": {"dopant": "Nb", "codopant": "Gd", "share": 50}, "added_cations_1e14_per_cm2": {"Gd": 3.63, "Nb": 3.63}, "method": "Learned potentials made this structure. NEP89 quenched the two films, and PET-MAD relaxed them, and then, with every mass set to 25 u, melted the middle of the stack at 5000 K, held it at 3200 K for 4.5 ps, cooled it to 1400 K in 9 ps and then to 100 K, and relaxed it. r²SCAN in VASP at 420 eV (PAW, Γ point, dipole correction) then relaxed it for up to 12 steps, towards 0.12 eV/Å. Atoms tagged 0 stayed where the potentials put them, and those tagged 2 moved as one body. A threshold shift is the vacuum step of a blank, which is the same stack with a layer of HfO₂, less this stack's. The learned potential is poor for open 4f shells, so it melted Y in place of Gd, and only the DFT relaxation tells the two apart. There Gd is trivalent, with its 4f electrons held in the core, so their levels are left out of the gap. Our DFT code has no PAW file of Eu, Gd or Yb with 4f in the core, so VASP calculated these cells. The undoped ones are our DFT code's.", "check_against_measurements": "This method missed its check: for six elements, differences between mean shifts were 0.32 V off, where 0.25 was allowed and predicting no change gives 0.44. That supports a large change's direction, and not its size. The other quantities are unchecked. Measured with Gd alone, in other stacks: about −0.35 V from a cap of unknown dose, though +0.11 V without the gate's silicon overlayer (Caraveo-Frescas et al., Applied Physics Letters, 2012). No measured shift was compared for Nb.", "limits": "There is no silicon channel, gate metal or fixed charge, and the layer was put at the interface by hand. The potentials have no explicit long-range electrostatics. PET-MAD's energies favour large dipoles more than r²SCAN's do, so it probably exaggerates differences between layers. The slab's free faces can set its gap. The melt's height is fixed by an assumed volume for each oxide, which the added thickness mostly repeats.", "note": "This is one small glass. Its step scatters from glass to glass by 0.6 to 1.2 V, depending on the layer, so only the mean of many is a prediction. A state's shares are of its weight inside VASP's PAW spheres, and another division would give other shares.", "zero_of_the_shifts": "The blank only adds HfO₂ to HfO₂, which should shift nothing, yet its vacuum step lies 0.26 ± 0.05 V from that of the stack with no layer, for an unknown cause. So the zero of these shifts is unsure by about that much, and those from the blank were mostly more negative than the measured ones. This layer's mean shift is negative from the blank and positive from the stack with no layer, so the calculation doesn't show which way it moves a threshold.", "threshold_shift_of_all_cells_V": {"mean": -0.213, "standard_error": 0.074, "cells": 127, "mean_from_the_stack_with_no_layer": 0.05}, "r2SCAN": {"vacuum_step_hafnia_less_silica_eV": -1.156, "slab_gap_eV": 2.853, "highest_filled_state_shares": {"O": 0.92, "Si": 0.0, "Hf": 0.08, "Gd": 0.0, "Nb": 0.0}, "lowest_empty_state_shares": {"O": 0.16, "Si": 0.0, "Hf": 0.06, "Gd": 0.0, "Nb": 0.78}, "threshold_shift_V": -0.393, "largest_force_left_eV_per_angstrom": 1.166, "dopants": {"Gd": {"effective_coordination_number": 4.7, "oxygen_bond_angstrom": 2.271, "share_of_its_oxygens_on_Si": 0.42, "share_of_its_oxygens_on_Hf": 0.68}, "Nb": {"effective_coordination_number": 4.84, "oxygen_bond_angstrom": 1.949, "share_of_its_oxygens_on_Si": 0.16, "share_of_its_oxygens_on_Hf": 0.84}}, "Si_O_Si_bridges": 40, "oxygens_on_one_Si": 16, "O_O_bonds": 0}, "structure_from_the_learned_potentials": {"cell_angstrom": [10.5, 10.5, 30.0], "elements": "O O Si O O O O O O O Si O O O Si Si O O Si Si O O Si Si O O Si O Si Si O Si Si Si Si Si O Si Si O Si O Si O O O O O Si O O O O O O Si O O O O O O O Si O O Si O O O O O Hf O O Hf O O O O O Hf Hf Hf O Hf O O O O Hf O O O Hf O O Hf Hf O O O O O O O Hf O O O Hf Hf Hf O O O O O O O O Hf O O O Hf Hf Hf O Hf O Hf O O Hf O O O O Hf Hf Hf O O Gd Nb O O O O O Gd Nb O O O O Gd O Nb Gd O Nb O O O O O", "tags": "010111010010110100001001011111000111000000000101000011110111110111111000211212212211112222212211112211211212211121122121221121121222211211221221111111111111111111111111", "positions_angstrom": [[8.918, 8.432, 8.559], [3.128, 4.463, 12.358], [9.775, 1.052, 7.326], [8.142, 9.952, 10.356], [9.571, 6.752, 13.245], [5.978, 0.211, 11.227], [4.837, 8.443, 8.157], [10.19, 4.652, 16.169], [6.283, 1.078, 8.773], [0.777, 1.049, 6.738], [4.123, 9.692, 14.28], [5.702, 6.305, 5.729], [1.117, 9.902, 10.284], [4.949, 6.66, 10.158], [7.134, 6.383, 6.601], [0.153, 0.553, 12.948], [3.78, 4.45, 5.474], [2.109, 9.531, 5.613], [1.842, 8.138, 6.455], [5.511, 2.351, 8.128], [3.27, 6.84, 13.769], [2.535, 3.349, 7.428], [4.111, 5.93, 6.125], [7.912, 3.863, 10.548], [6.579, 3.515, 7.905], [3.782, 1.499, 11.664], [0.607, 0.899, 10.08], [2.478, 6.826, 11.04], [9.605, 8.234, 13.9], [8.535, 8.347, 10.114], [4.159, 5.885, 7.749], [8.142, 3.76, 7.627], [2.794, 3.078, 8.997], [1.832, 7.036, 18.882], [2.21, 5.264, 11.191], [9.782, 6.037, 11.777], [8.94, 2.442, 7.026], [2.239, 0.499, 6.312], [9.228, 8.556, 6.969], [8.087, 7.658, 6.199], [5.133, 6.892, 8.592], [8.111, 5.044, 6.602], [3.501, 2.99, 6.163], [4.367, 2.756, 9.196], [4.866, 2.257, 6.653], [10.377, 1.292, 11.515], [2.849, 6.98, 5.806], [6.51, 4.685, 10.551], [3.508, 9.333, 8.487], [3.264, 0.193, 7.593], [6.653, 6.576, 8.143], [2.259, 8.384, 8.024], [9.751, 7.4, 10.801], [0.659, 5.217, 11.701], [5.869, 6.154, 12.577], [4.399, 0.065, 11.345], [0.204, 7.961, 6.512], [2.423, 4.422, 9.83], [7.664, 2.242, 10.721], [7.304, 7.432, 10.698], [4.038, 9.48, 12.577], [1.753, 0.612, 13.159], [8.663, 4.085, 9.138], [7.112, 0.758, 10.215], [3.719, 9.743, 10.077], [8.715, 4.812, 11.622], [6.255, 6.228, 11.005], [1.785, 1.931, 9.584], [9.746, 0.988, 14.172], [9.102, 10.183, 6.717], [2.8, 1.732, 5.381], [9.939, 0.973, 8.946], [10.312, 8.1, 24.193], [4.141, 2.779, 19.616], [8.088, 9.851, 17.206], [6.811, 2.852, 24.195], [8.276, 8.815, 14.574], [1.564, 4.145, 24.567], [3.311, 1.377, 22.805], [5.224, 8.728, 14.979], [10.31, 9.351, 22.609], [3.311, 2.851, 24.193], [3.213, 2.123, 13.472], [10.484, 9.217, 20.515], [1.83, 8.149, 20.065], [8.693, 6.31, 19.215], [8.562, 1.706, 24.619], [3.311, 6.628, 22.807], [6.812, 6.627, 22.807], [8.56, 9.395, 24.567], [8.562, 5.515, 23.094], [8.584, 10.355, 20.851], [10.312, 6.629, 22.803], [1.56, 1.704, 24.617], [0.111, 6.631, 16.559], [6.598, 10.266, 19.183], [4.77, 8.203, 20.266], [10.306, 3.867, 20.543], [3.312, 8.101, 24.194], [5.061, 1.705, 24.619], [1.653, 10.482, 20.964], [4.814, 7.567, 17.386], [10.311, 1.378, 22.806], [1.794, 2.812, 14.784], [7.243, 2.246, 18.558], [5.062, 6.955, 24.619], [5.06, 6.356, 19.034], [6.81, 9.35, 22.61], [10.31, 4.102, 22.613], [1.888, 5.855, 15.781], [6.961, 8.905, 20.532], [5.339, 1.486, 18.809], [6.813, 8.1, 24.194], [8.807, 5.32, 20.978], [4.85, 5.395, 20.855], [5.057, 4.146, 24.568], [8.558, 4.147, 24.569], [4.291, 0.786, 14.419], [6.812, 1.378, 22.807], [1.628, 2.866, 20.636], [8.564, 6.954, 24.619], [5.061, 0.264, 23.094], [5.766, 4.877, 17.874], [9.811, 2.039, 19.86], [3.311, 4.101, 22.609], [3.14, 4.257, 20.536], [8.77, 3.44, 17.081], [1.56, 0.265, 23.092], [4.931, 0.216, 21.012], [5.061, 5.515, 23.095], [5.061, 9.395, 24.567], [8.56, 0.266, 23.094], [6.811, 4.1, 22.611], [1.389, 5.302, 20.977], [8.517, 0.72, 18.841], [1.559, 9.395, 24.565], [1.185, 3.109, 17.806], [9.205, 4.4, 18.745], [3.312, 9.349, 22.61], [10.312, 2.851, 24.195], [3.454, 7.4, 15.87], [1.56, 5.515, 23.095], [1.56, 6.955, 24.619], [8.638, 6.83, 17.13], [1.963, 8.697, 11.792], [3.516, 9.604, 20.477], [1.95, 7.724, 17.395], [4.954, 5.812, 15.38], [5.114, 2.084, 16.944], [10.398, 9.302, 12.884], [8.928, 7.97, 20.372], [1.428, 1.407, 19.124], [1.712, 3.924, 16.24], [7.212, 3.715, 15.893], [0.065, 8.159, 15.255], [4.584, 3.569, 14.318], [0.278, 6.526, 18.682], [6.918, 8.243, 16.359], [2.984, 5.892, 19.013], [5.357, 3.847, 16.306], [9.726, 10.308, 15.935], [3.456, 0.103, 18.894], [4.415, 5.455, 13.563], [6.879, 7.21, 19.285], [3.447, 4.067, 16.802], [9.474, 1.625, 17.116], [10.443, 10.127, 18.758], [2.781, 9.107, 14.99]]}, "structure_after_r2SCAN": {"cell_angstrom": [10.5, 10.5, 30.0], "elements": "O O Si O O O O O O O Si O O O Si Si O O Si Si O O Si Si O O Si O Si Si O Si Si Si Si Si O Si Si O Si O Si O O O O O Si O O O O O O Si O O O O O O O Si O O Si O O O O O Hf O O Hf O O O O O Hf Hf Hf O Hf O O O O Hf O O O Hf O O Hf Hf O O O O O O O Hf O O O Hf Hf Hf O O O O O O O O Hf O O O Hf Hf Hf O Hf O Hf O O Hf O O O O Hf Hf Hf O O Gd Nb O O O O O Gd Nb O O O O Gd O Nb Gd O Nb O O O O O", "tags": "010111010010110100001001011111000111000000000101000011110111110111111000211212212211112222212211112211211212211121122121221121121222211211221221111111111111111111111111", "positions_angstrom": [[8.918, 8.432, 8.559], [3.15, 4.594, 12.185], [9.775, 1.052, 7.326], [8.083, 9.997, 10.358], [9.397, 6.987, 13.242], [5.896, 0.309, 11.246], [4.837, 8.443, 8.157], [9.788, 5.044, 15.724], [6.283, 1.078, 8.773], [0.777, 1.049, 6.738], [3.788, 9.901, 14.184], [5.702, 6.305, 5.729], [1.102, 9.975, 10.409], [4.962, 6.669, 10.158], [7.134, 6.383, 6.601], [0.002, 0.77, 12.94], [3.78, 4.45, 5.474], [2.109, 9.531, 5.613], [1.842, 8.138, 6.455], [5.511, 2.351, 8.128], [2.968, 6.99, 13.563], [2.535, 3.349, 7.428], [4.111, 5.93, 6.125], [7.94, 3.91, 10.57], [6.579, 3.515, 7.905], [3.695, 1.628, 11.583], [0.588, 0.953, 10.098], [2.46, 6.929, 10.802], [9.298, 8.526, 13.826], [8.523, 8.414, 10.112], [4.159, 5.885, 7.749], [8.142, 3.76, 7.627], [2.794, 3.078, 8.997], [1.279, 7.352, 18.726], [2.176, 5.39, 11.073], [9.749, 6.183, 11.827], [8.94, 2.442, 7.026], [2.239, 0.499, 6.312], [9.228, 8.556, 6.969], [8.087, 7.658, 6.199], [5.133, 6.892, 8.592], [8.111, 5.044, 6.602], [3.501, 2.99, 6.163], [4.367, 2.756, 9.196], [4.866, 2.257, 6.653], [10.305, 1.463, 11.462], [2.849, 6.98, 5.806], [6.549, 4.746, 10.632], [3.508, 9.333, 8.487], [3.264, 0.193, 7.593], [6.653, 6.576, 8.143], [2.259, 8.384, 8.024], [9.769, 7.524, 10.821], [0.702, 5.492, 11.829], [5.808, 6.295, 12.617], [4.3, 0.176, 11.283], [0.204, 7.961, 6.512], [2.303, 4.421, 9.79], [7.63, 2.295, 10.744], [7.325, 7.463, 10.723], [3.837, 9.646, 12.511], [1.6, 0.876, 13.177], [8.663, 4.085, 9.138], [7.064, 0.81, 10.244], [3.723, 9.83, 10.018], [8.793, 4.875, 11.609], [6.246, 6.29, 11.051], [1.79, 1.928, 9.564], [9.601, 1.271, 14.151], [9.102, 10.183, 6.717], [2.8, 1.732, 5.381], [9.939, 0.973, 8.946], [9.631, 8.399, 24.001], [3.363, 3.049, 19.488], [7.484, 9.966, 17.191], [6.131, 3.152, 24.004], [7.914, 9.048, 14.451], [0.884, 4.445, 24.376], [2.631, 1.676, 22.614], [4.805, 8.871, 14.907], [9.629, 9.651, 22.418], [2.631, 3.15, 24.002], [3.048, 2.317, 13.305], [9.827, 9.658, 20.301], [1.204, 8.481, 19.898], [8.192, 6.578, 19.013], [7.881, 2.006, 24.428], [2.631, 6.927, 22.616], [6.132, 6.926, 22.616], [7.88, 9.695, 24.376], [7.881, 5.814, 22.903], [7.955, 10.6, 20.697], [9.632, 6.929, 22.612], [0.88, 2.004, 24.426], [-0.298, 6.928, 16.391], [5.925, 10.405, 19.089], [4.226, 8.491, 20.176], [9.59, 4.085, 20.377], [2.631, 8.4, 24.003], [4.381, 2.004, 24.427], [0.979, 10.857, 20.76], [4.254, 7.807, 17.304], [9.63, 1.678, 22.615], [1.501, 3.362, 14.133], [6.43, 2.434, 19.147], [4.382, 7.254, 24.428], [4.503, 6.644, 18.948], [6.13, 9.65, 22.419], [9.63, 4.401, 22.421], [1.5, 6.111, 15.66], [6.415, 9.084, 20.369], [4.65, 1.701, 18.979], [6.132, 8.399, 24.003], [8.13, 5.592, 20.749], [4.216, 5.692, 20.736], [4.377, 4.445, 24.376], [7.878, 4.446, 24.378], [4.024, 0.979, 14.373], [6.131, 1.677, 22.616], [0.91, 3.326, 20.067], [7.883, 7.254, 24.428], [4.381, 0.564, 22.903], [5.069, 5.065, 17.911], [9.165, 2.268, 19.664], [2.631, 4.4, 22.418], [2.48, 4.608, 20.366], [8.583, 3.786, 16.75], [0.88, 0.564, 22.9], [4.187, 0.611, 20.84], [4.381, 5.814, 22.904], [4.38, 9.694, 24.376], [7.88, 0.565, 22.903], [6.131, 4.399, 22.42], [0.731, 5.615, 20.852], [7.727, 1.053, 18.752], [0.879, 9.695, 24.374], [0.136, 2.922, 16.87], [8.758, 4.656, 18.498], [2.631, 9.649, 22.419], [9.631, 3.15, 24.004], [3.02, 7.605, 15.725], [0.88, 5.815, 22.904], [0.88, 7.254, 24.428], [8.222, 6.988, 16.937], [1.8, 8.619, 11.897], [2.842, 9.835, 20.31], [1.476, 8.014, 17.242], [4.48, 6.007, 15.394], [4.766, 2.237, 17.024], [10.158, 9.553, 12.838], [8.417, 8.251, 20.12], [0.865, 1.718, 18.71], [1.217, 4.123, 15.739], [6.781, 4.112, 15.981], [-0.303, 8.517, 15.228], [4.346, 3.734, 14.303], [-0.232, 6.783, 18.489], [6.444, 8.357, 16.315], [2.419, 6.208, 18.898], [4.902, 3.973, 16.347], [9.12, 10.608, 15.954], [2.803, 0.304, 18.701], [4.234, 5.631, 13.506], [6.357, 7.436, 19.055], [2.804, 3.972, 16.651], [8.275, 1.877, 16.973], [9.827, 10.468, 18.493], [2.388, 9.254, 14.714]]}, "run_times": ["melt and quench of 2 cells with the learned potential PET-MAD, 64 runs (168 atoms): 2,176 to 6,065 s each on 4 vCPUs (AMD EPYC, Intel Xeon).", "r²SCAN relaxation in VASP, 128 runs (168 atoms): 936 to 8,833 s each on 16 vCPUs (AMD EPYC, Intel Xeon).", "HSE06 single point in VASP, 4 runs (168 atoms): 1,689 to 2,091 s each on 16 vCPUs (AMD EPYC)."]}